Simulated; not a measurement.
{"formula": "C30H24Cl2CuN4O2", "space_group": "P-1", "property": "Bader charges", "method": {"name": "r²SCAN+rVV10, with Bader's analysis of the density", "program": "our DFT code", "known_error": "In our tests on over 100 crystals, our DFT code's and VASP's mean charges of an element differed by 0.01 e in the median, and by about 0.3 e at most, in perchlorates, where our DFT code's match a calculation with all the electrons."}, "notes": ["Sites are numbered by element in the order of the structure's list, and are given only where an element's atoms differ by 0.05 e or more.", "A Bader charge is not an oxidation state: in a salt it's usually smaller, and in an alloy it also counts how the atoms share the space.", "Our own script averages the atoms' charges, and gives any maximum of the density on a bond between two like atoms of a non-metal or metalloid to those atoms.", "The remaining notes are on the crystal's structure and ground state.", "r²SCAN binds monovalent Cu in halides too weakly against divalent Cu and the metal, by 0.3 to 0.5 eV for each Cu atom in our tests against measurement. So it makes the real CuCl, CuBr and CuI unstable, and halides with less Cu too stable.", "Without a U, the gap in r²SCAN+rVV10 of a compound with moments on an open d shell can be several times too narrow.", "r²SCAN+rVV10 can choose the wrong magnetic order, or give one to a crystal that really has none."], "caution": "The crystal's structure or ground state is in some doubt; see the notes after the results.", "values": {"mean_charges_e": {"N": -1.3, "H": 0.08, "Cu": 1.07, "C": 0.2, "O": -1.2, "Cl": -0.65}, "charges_of_unlike_sites_e": {"N1": -1.27, "N2": -1.33, "H1": 0.08, "H2": 0.07, "H3": 0.07, "H4": 0.09, "H5": 0.08, "H6": 0.09, "H7": 0.05, "H8": 0.1, "H9": 0.1, "H10": 0.05, "H11": 0.06, "H12": 0.1, "C1": -0.02, "C2": -0.03, "C3": 1.53, "C4": 0.3, "C5": 0.72, "C6": -0.04, "C7": 0.31, "C8": -0.01, "C9": 0.34, "C10": -0.02, "C11": -0.02, "C12": -0.04, "C13": 0.02, "C14": -0.03, "C15": -0.04}, "mean_basin_volumes_Å3": {"N": 11.3, "H": 6.5, "Cu": 10.9, "C": 10.3, "O": 16.4, "Cl": 32.6}}, "structure": {"cell": {"a": 7.996, "b": 9.058, "c": 9.518, "alpha": 75.15, "beta": 75.93, "gamma": 80.5}, "sites": [["N", "2i", 0.1043, 0.8254, 0.139], ["N", "2i", 0.2046, 0.5327, 0.9442], ["H", "2i", 0.05, 0.223, 0.3574], ["H", "2i", 0.1099, 0.2365, 0.5993], ["H", "2i", 0.1137, 0.5336, 0.7588], ["H", "2i", 0.1922, 0.347, 0.8556], ["H", "2i", 0.2242, 0.8625, 0.6485], ["H", "2i", 0.2806, 0.5717, 0.383], ["H", "2i", 0.3398, 0.4774, 0.7433], ["H", "2i", 0.3793, 0.9278, 0.1729], ["H", "2i", 0.3961, 0.2431, 0.0118], ["H", "2i", 0.4413, 0.937, 0.4129], ["H", "2i", 0.4474, 0.3133, 0.4293], ["H", "2i", 0.5102, 0.1562, 0.2412], ["Cu", "1a", 0, 0, 0], ["C", "2i", 0.0103, 0.8003, 0.406], ["C", "2i", 0.0449, 0.807, 0.5401], ["C", "2i", 0.1246, 0.6744, 0.9597], ["C", "2i", 0.1328, 0.8426, 0.2754], ["C", "2i", 0.1553, 0.6957, 0.1036], ["C", "2i", 0.2001, 0.8555, 0.5434], ["C", "2i", 0.2127, 0.4682, 0.8182], ["C", "2i", 0.2474, 0.5537, 0.1699], ["C", "2i", 0.2792, 0.4594, 0.0667], ["C", "2i", 0.2866, 0.8949, 0.2762], ["C", "2i", 0.3062, 0.5012, 0.3022], ["C", "2i", 0.3198, 0.8994, 0.4116], ["C", "2i", 0.3727, 0.3162, 0.0904], ["C", "2i", 0.3994, 0.3564, 0.3276], ["C", "2i", 0.4336, 0.267, 0.2224], ["O", "2i", 0.0402, 0.7659, 0.8783], ["Cl", "2i", 0.2703, 0.0541, 0.8672]], "relaxed_in": "r²SCAN+rVV10", "starting_structure": "a measured one from the Crystallography Open Database"}, "ground_state": {"method": "r²SCAN+rVV10", "program": "our DFT code", "energy_above_hull_meV_per_atom": 224, "magnetic_order": "ferromagnetic", "kind_of_order_is_decided_in_this_method": false}, "notes_on_the_results": {"notes": ["The basins leave out 4% of the cell, where the density is under 0.001 electrons per bohr³.", "The remaining notes are on the crystal's structure and ground state.", "The magnetic order is undecided, since the lowest states are too close to rank with confidence. The spins lie 8.0 Å or more apart and hardly couple, so they would be paramagnetic at all but the lowest temperatures.", "The gap depends on the order: in r²SCAN+rVV10 and on the same k-points, another state, with opposed spins and no net moment, has a gap that is 0.08 eV wider."]}, "run_times": {"this_property": ["Our DFT code, r²SCAN+rVV10 single point with Bader charges (63 atoms, 64 k-points, spin-polarised): 1.7 min on 16 vCPUs (AMD EPYC)."]}}